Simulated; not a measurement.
{"formula": "MnNi5", "space_group": "P4/mmm", "property": "Bader charges", "method": {"name": "r²SCAN, with Bader's analysis of the density", "program": "our DFT code", "known_error": "In our tests on over 100 crystals, our DFT code's and VASP's mean charges of an element differed by 0.01 e in the median, and by about 0.3 e at most, in perchlorates, where our DFT code's match a calculation with all the electrons."}, "notes": ["Sites are numbered by element in the order of the structure's list, and are given only where an element's atoms differ by 0.05 e or more.", "A Bader charge is not an oxidation state: in a salt it's usually smaller, and in an alloy it also counts how the atoms share the space.", "Our own script averages the atoms' charges, and gives any maximum of the density on a bond between two like atoms of a non-metal or metalloid to those atoms.", "Electrons between the atoms, as in an electride, count as an atom's unless the density has a maximum there.", "The remaining notes are on the crystal's structure and ground state.", "r²SCAN can give a metal moments that are too large, or that the real one lacks, and can choose the wrong order."], "caution": "The crystal's structure or ground state is in some doubt; see the notes after the results.", "values": {"mean_charges_e": {"Mn": 0.5, "Ni": -0.1}, "charges_of_unlike_sites_e": {"Ni1": 0.01, "Ni2": 0.0, "Ni3": -0.25}, "mean_basin_volumes_Å3": {"Mn": 10.6, "Ni": 11.0}}, "structure": {"cell": {"a": 2.503, "c": 10.479}, "sites": [["Mn", "1a", 0, 0, 0], ["Ni", "1d", 0.5, 0.5, 0.5], ["Ni", "2g", 0, 0, 0.3379], ["Ni", "2h", 0.5, 0.5, 0.1746]], "relaxed_in": "r²SCAN", "starting_structure": "a calculated one from the Alexandria database"}, "ground_state": {"method": "r²SCAN", "program": "our DFT code", "energy_above_hull_meV_per_atom": 80, "magnetic_order": "ferrimagnetic", "kind_of_order_is_decided_in_this_method": false}, "notes_on_the_results": {"notes": ["The remaining notes are on the crystal's structure and ground state.", "Another structure of this formula, one from Alexandria in space group Cmmm, lies 73 meV per atom below the crystal.", "The magnetic order is undecided, since the lowest states are too close to rank with confidence.", "In its magnetic order, a distortion shifts atoms by up to 0.04 Å, which is averaged out in the structure that is given."]}, "run_times": {"this_property": ["Our DFT code, r²SCAN single point with Bader charges (24 atoms, 392 k-points, spin-polarised): 4.0 min on 16 vCPUs (Intel Xeon)."]}}